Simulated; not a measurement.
{"formula": "YTc2", "space_group": "P6_3/mmc", "property": "Bader charges", "method": {"name": "r²SCAN, with Bader's analysis of the density", "program": "our DFT code", "known_error": "In our tests on over 100 crystals, our DFT code's and VASP's mean charges of an element differed by 0.01 e in the median, and by about 0.3 e at most, in perchlorates, where our DFT code's match a calculation with all the electrons."}, "notes": ["A Bader charge is not an oxidation state: in a salt it's usually smaller, and in an alloy it also counts how the atoms share the space.", "Our own script averages the atoms' charges, and gives any maximum of the density on a bond between two like atoms of a non-metal or metalloid to those atoms.", "Electrons between the atoms, as in an electride, count as an atom's unless the density has a maximum there."], "structure": {"cell": {"a": 5.36, "c": 8.843}, "sites": [["Y", "4f", "1/3", "2/3", 0.0625], ["Tc", "2a", 0, 0, 0], ["Tc", "6h", 0.829, 0.658, 0.25]], "relaxed_in": "r²SCAN", "starting_structure": "a calculated one from the Materials Project"}, "values": {"mean_charges_e": {"Y": 1.56, "Tc": -0.78}, "mean_basin_volumes_Å3": {"Y": 14.4, "Tc": 20.3}}, "ground_state": {"method": "r²SCAN", "program": "our DFT code", "energy_above_hull_meV_per_atom": 0, "magnetic_order": "none"}, "run_times": {"this_property": ["Our DFT code, r²SCAN single point with Bader charges (12 atoms, 486 k-points): 28 s on 4 vCPUs (AMD EPYC)."]}}